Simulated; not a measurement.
{"formula": "La3SbSe6", "space_group": "Cmc2_1", "property": "surface energy and band edges", "of": {"face": "(0 2 1)", "terminations": ["2 Se, with La at 0.26 Å beneath it as cut", "Se, with Sb at 0.48 Å beneath it as cut"]}, "method": {"name": "r²SCAN+rVV10 on a slab, with HSE06 for the band edges that are marked so", "program": "dft", "known_error": "In our tests on ten faces, ionisation energies were on average 0.4 eV off in HSE06 and 0.8 in r²SCAN, and up to 1.1 and 1.7 too low (MgO), and seven faces' affinities 0.3 and 0.4 eV off on average, and up to 0.9 and 1.2; the surface energy is untested."}, "notes": ["The cut parts a slightly buckled plane of atoms, and a face that ends in the whole plane can have very different values.", "The cut breaks 7.6 La–Se (2.98 to 3.24 Å) and 3.4 Sb–Se (2.79 to 3.29 Å) bonds per nm², for the two new faces together.", "The slab's two sides differ, so its energy and stress are their means, and any pair of numbers is in the order of the terminations.", "The slab is bare and stoichiometric. A learned potential (PET-OMat) chose its cut and starting positions, from which r²SCAN+rVV10 relaxed it, with its middle held. A reconstruction may have been missed.", "The values leave out spin–orbit coupling.", "The remaining notes are on the crystal's structure and ground state.", "The gap in r²SCAN+rVV10 is typically 20 to 30% too narrow, by our tests."], "values": {"mean_surface_energy_J_per_m2": 0.47, "ionisation_energy_eV": [5.56, 5.21], "electron_affinity_eV": [4.21, 3.85], "ionisation_energy_hse06_eV": [5.71, 5.32], "electron_affinity_hse06_eV": [4.02, 3.64], "mean_tensile_surface_stress_averaged_over_directions_N_per_m": 0.5, "outer_atoms_move_out_from_slab_middle_A": [{"Se": -0.04}, {"Se": -0.12}]}, "structure": {"cell": {"a": 11.512, "b": 14.414, "c": 7.29}, "sites": [["La", "4a", 0, 0.098, 0], ["La", "8b", 0.1837, 0.3997, 0.0967], ["Sb", "4a", 0, 0.3242, 0.6155], ["Se", "4a", 0, 0.2663, 0.2505], ["Se", "4a", 0, 0.49, 0.8537], ["Se", "8b", 0.1643, 0.0294, 0.2967], ["Se", "8b", 0.1649, 0.2398, 0.801]], "relaxed_in": "r²SCAN+rVV10", "starting_structure": "a calculated one from the Alexandria database", "slab": {"atoms": 60, "thickness_A": 15.4, "surface_cell": {"a": 11.51, "b": 11.76, "gamma": 119.3}}}, "ground_state": {"method": "r²SCAN+rVV10", "program": "dft", "energy_above_hull_meV_per_atom": 63, "magnetic_order": "none"}, "run_times": {"this_property": ["The learned potential PET-OMat, first guess at the structure, which DFT may not use (20 atoms): 7 s on 4 vCPUs (Intel Xeon).", "The learned potential PET-OMat, screening and relaxations of candidate slabs, 3 runs (at most 128 atoms): from 55 s (1 face) to 5.1 min (13 faces) on 16 vCPUs, summing to 8.0 min.", "r²SCAN+rVV10 single point, 13 runs: from 13 s (40 atoms, 10 k-points) to 3.8 min (40 atoms, 195 k-points) on 16 vCPUs, summing to 11 min.", "r²SCAN+rVV10 single point, 3 runs (20 atoms): from 23 s (3×3×3 k-mesh) to 47 s (30 k-points) on 4 vCPUs (AMD EPYC), summing to 1.7 min.", "r²SCAN+rVV10 single point (120 atoms, 15 k-points, cell with vacuum): 7.9 min on 32 vCPUs (Intel Xeon).", "r²SCAN+rVV10 relaxation in a fixed cell, 6 runs (cell with vacuum): from 34 s (40 atoms, 4 k-points, 6 steps) to 97 s (60 atoms, 4 k-points, 8 steps) on 16 vCPUs, summing to 5.6 min.", "r²SCAN+rVV10 single point with band energies, 2 runs (60 atoms, cell with vacuum): 1.8 min (4 k-points, bands at 10 k-points) and 2.2 min (6 k-points, bands at 14 k-points) on 16 vCPUs (AMD EPYC).", "r²SCAN+rVV10 single point with band energies, 2 runs (20 atoms, bands at 1 k-point): 25 s (3×3×3 k-mesh) and 32 s (36 k-points) on 4 vCPUs (AMD EPYC).", "HSE06 single point with band energies (20 atoms, 36 k-points, bands at 7 k-points): 59 s on 32 vCPUs (AMD EPYC).", "HSE06 single point, 2 runs (40 atoms, 4 k-points, cell with vacuum): 2.2 to 2.5 min each on 16 vCPUs.", "Together these used 14 vCPU-hours.", "These runs were for 5 cuts of its faces together."]}}